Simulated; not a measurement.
{"formula": "ErBiW2O9", "space_group": "Pnma", "property": "relaxed structure and ground state", "method": {"name": "vdW-DF2", "program": "VASP 6.6.1", "in_general": "The crystal is relaxed with density functional theory in VASP, a plane-wave PAW code, using vdW-DF2, a nonlocal van der Waals functional, with spin. DFT starts from a learned potential's guess (PET-MAD or PET-OMat) where that lies near the starting structure, and from the starting structure too where the guess goes far. A few collinear magnetic orders are tried wherever a moment survives, and the relaxation keeps the starting symmetry unless such an order lowers it. All this is at 0 K, for perfectly ordered crystals, without zero-point energy, spin–orbit coupling or a Hubbard U. VASP gives the energies, forces and stresses, and our own optimiser moves the atoms and the cell, with the stress corrected for the finite cutoff.", "caveats": ["Holding 4f in the core can leave false steps in formation energy against La and Lu, which keep it in the valence. We haven't measured them in vdW-DF2. A frozen 4f shell overstates the lanthanides' contraction. In our r²SCAN tests against measured cells, insulators' volumes were typically 2% too large with Pr or Nd and 1 to 2% too small with Dy to Tm, against 0.5% too large with Y, La or Lu.", "Spin–orbit coupling, which is left out, may narrow this gap. In our tests on 266 insulators with bismuth, pooled over methods from PBE and r²SCAN to hybrids and G₀W₀, it took 0.45 eV off the gap in the median, and up to 1.7.", "Our PAW files hold the 4f electrons of Er in the core, as those of a trivalent ion, so its 4f moments and levels are left out unless a method treats that shell by name."]}, "notes": ["Er is calculated as trivalent, with its 4f electrons held in the core, so their moment and levels are left out.", "Holding 4f in the core can leave false steps in formation energy against La and Lu, which keep it in the valence. We haven't measured them in vdW-DF2. A frozen 4f shell overstates the lanthanides' contraction. In our r²SCAN tests against measured cells, insulators' volumes were typically 2% too large with Pr or Nd and 1 to 2% too small with Dy to Tm, against 0.5% too large with Y, La or Lu."], "structure": {"cell": {"a": 32.742, "b": 5.787, "c": 4.018}, "sites": [["Er", "4c", 0.1681, 0.25, 0.2386], ["Bi", "4c", 0.027, 0.25, 0.7772], ["W", "4c", 0.2932, 0.25, 0.2961], ["W", "4c", 0.4188, 0.25, 0.7904], ["O", "4c", 0.2385, 0.25, 0.2299], ["O", "4c", 0.2968, 0.25, 0.7467], ["O", "4c", 0.4247, 0.25, 0.244], ["O", "8d", 0.0303, 0.5215, 0.2401], ["O", "8d", 0.115, 0.5025, 0.2381], ["O", "8d", 0.1795, 0.0269, 0.7331]], "relaxed_in": "vdW-DF2", "starting_structure": "a calculated one from the Materials Project", "before_relaxation": {"space_group": "Pnma", "cell": {"a": 32.713, "b": 5.749, "c": 3.916}, "sites": [["Er", "4c", 0.1672, 0.25, 0.2399], ["Bi", "4c", 0.0267, 0.25, 0.7732], ["W", "4c", 0.2934, 0.25, 0.2684], ["W", "4c", 0.42, 0.25, 0.7629], ["O", "4c", 0.2382, 0.25, 0.2359], ["O", "4c", 0.2977, 0.25, 0.7479], ["O", "4c", 0.4267, 0.25, 0.2486], ["O", "8d", 0.0294, 0.5198, 0.2442], ["O", "8d", 0.1143, 0.5002, 0.2429], ["O", "8d", 0.1787, 0.0309, 0.7379]]}}, "values": {"volume_Å3_per_atom": 14.64, "density_g_per_cm3": 7.75, "formation_energy_eV_per_atom": -2.656, "band_gap_eV": 2.81, "least_direct_gap_eV": 2.97, "magnetic_order_without_4f_moments": "none"}, "notes_on_the_results": {"notes": ["Relaxed ErBiW₂O₉: space group Pnma, 52 atoms in the primitive cell, 14.64 Å³ per atom, 7.75 g/cm³", "Neighbours: Er has 7 O at 2.27 to 2.43 Å [2 more O at 3.11 Å]. Bi has 6 O (2 at 2.30, 2 at 2.44 and 2 at 2.67 Å). W1 has 5 O (2 at 1.81, 2 at 1.85 and 1 at 2.21 Å) [WO₅ trigonal bipyramid]. W2 has 6 O (3 at 1.82 to 1.83 and 3 at 2.14 to 2.20 Å) [WO₆ octahedron, uneven bonds, angles 76 to 104°]. O1 and O5 have 1 W at 1.81 to 1.82 Å and 1 Er at 2.27 to 2.31 Å. O2 and O3 have 2 W (1 at 1.81 to 1.83 and 1 at 2.20 to 2.21 Å) (169 to 173° apart). O4 has 1 W at 2.14 Å and 3 Bi (1 at 2.30, 1 at 2.44 and 1 at 2.67 Å). O6 has 1 W at 1.85 Å and 2 Er at 2.40 and 2.43 Å. The shortest Bi–W distance is 3.56 Å, Er–W 3.62 Å and Bi–Bi 3.84 Å.", "DFT ends in this structure both from the starting structure and from a learned potential's guess.", "Formation energy: −2.656 eV per atom, from hcp Er (space group P6_3/mmc), rhombohedral Bi (space group R-3m), bcc W (space group Im-3m) and O₂ molecules.", "Magnetism: no moments survive from a start with parallel spins. Er's 4f moment is left out, since its 4f electrons are held in the core.", "Band gap (vdW-DF2): 2.81 eV, indirect, from the zone-boundary point k = (0, 0.5, 0.5) to Γ. The least direct gap is 2.97 eV, at a point near k = (0, 0, 0.43). Spin–orbit coupling, which is left out, may narrow this gap. In our tests on 266 insulators with bismuth, pooled over methods from PBE and r²SCAN to hybrids and G₀W₀, it took 0.45 eV off the gap in the median, and up to 1.7. Here k is in the reciprocal axes of the conventional cell."]}, "run_times": {"this_calculation": ["The learned potential PET-OMat, first guess at the structure, which DFT may not use (52 atoms): 13 s on 4 vCPUs (AMD EPYC).", "VASP, vdW-DF2 single point, 3 runs (52 atoms): from 15 min (18 k-points, spin-polarised, light settings) to 32 min (15 k-points, spin-polarised, light settings) on 32 vCPUs, summing to 63 min.", "The learned potential PET-OMat, finite-difference Hessian to precondition DFT's relaxation, 2 runs (52 atoms): 16 to 22 s each on 4 vCPUs (AMD EPYC).", "VASP, vdW-DF2 relaxation, 2 runs (52 atoms): 50 min (12 k-points, 8 steps) and 90 min (15 k-points, 10 steps) on 32 vCPUs (AMD EPYC).", "VASP, vdW-DF2 single point with band energies (52 atoms, 20 k-points, bands at 106 k-points): 78 min on 32 vCPUs (AMD EPYC).", "Together these used 149 vCPU-hours."]}}